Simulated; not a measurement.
{"formula": "Ca2Ge", "space_group": "Pnma", "property": "relaxed structure and ground state", "method": {"name": "vdW-DF2", "program": "VASP 6.6.1", "in_general": "The crystal is relaxed with density functional theory in VASP, a plane-wave PAW code, using vdW-DF2, a nonlocal van der Waals functional, with spin. DFT starts from a learned potential's guess (PET-MAD or PET-OMat) where that lies near the starting structure, and from the starting structure too where the guess goes far. A few collinear magnetic orders are tried wherever a moment survives, and the relaxation keeps the starting symmetry unless such an order lowers it. All this is at 0 K, for perfectly ordered crystals, without zero-point energy, spin–orbit coupling or a Hubbard U. VASP gives the energies, forces and stresses, and our own optimiser moves the atoms and the cell, with the stress corrected for the finite cutoff.", "caveats": ["This is the usual orthorhombic Ca₂Ge. A hexagonal structure has also been reported, whose bonds are implausible."]}, "structure": {"cell": {"a": 7.81, "b": 4.894, "c": 9.13}, "sites": [["Ca", "4c", 0.0193, 0.25, 0.1739], ["Ca", "4c", 0.1496, 0.25, 0.5752], ["Ge", "4c", 0.2528, 0.25, 0.896]], "relaxed_in": "vdW-DF2", "starting_structure": "a calculated one from the Materials Project", "before_relaxation": {"space_group": "Pnma", "cell": {"a": 7.649, "b": 4.851, "c": 9.014}, "sites": [["Ca", "4c", 0.0182, 0.25, 0.1783], ["Ca", "4c", 0.1544, 0.25, 0.5762], ["Ge", "4c", 0.2535, 0.25, 0.8978]]}}, "values": {"volume_Å3_per_atom": 29.08, "density_g_per_cm3": 2.91, "formation_energy_eV_per_atom": -0.673, "band_gap_eV": 0.49, "least_direct_gap_eV": 0.49, "magnetic_order": "none"}, "notes_on_the_results": {"notes": ["Relaxed Ca₂Ge: space group Pnma, 12 atoms in the primitive cell, 29.08 Å³ per atom, 2.91 g/cm³", "Neighbours: Ca1 has 5 Ge (1 at 3.12, 2 at 3.30 and 2 at 3.64 Å) and 6 Ca at 3.60 to 3.80 Å. Ca2 has 4 Ge (3 at 3.04 and 1 at 3.11 Å) and 8 Ca at 3.60 to 3.80 Å. Ge has 9 Ca at 3.04 to 3.64 Å.", "Formation energy: −0.673 eV per atom, from fcc Ca (space group Fm-3m) and Ge (space group Fd-3m).", "Magnetism: no moments survive from a start with parallel spins.", "Band gap (vdW-DF2): 0.49 eV, direct, at Γ."]}, "run_times": {"this_calculation": ["VASP, vdW-DF2 single point, 2 runs (12 atoms): 58 s (12 k-points, spin-polarised, light settings) and 1.9 min (60 k-points) on 16 vCPUs (Intel Xeon).", "The learned potential PET-OMat, finite-difference Hessian to precondition DFT's relaxation (12 atoms): 13 s on 4 vCPUs (Intel Xeon).", "VASP, vdW-DF2 relaxation (12 atoms, 45 k-points, 4 steps): 5.0 min on 16 vCPUs (Intel Xeon).", "VASP, vdW-DF2 single point with band energies (12 atoms, 60 k-points, bands at 91 k-points): 5.9 min on 16 vCPUs (AMD EPYC).", "Together these used 3.7 vCPU-hours."]}}